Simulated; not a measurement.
{"formula": "Bi2Ga4O9", "space_group": "Pbam", "property": "relaxed structure and ground state", "method": {"name": "revPBE+D3", "program": "dft", "in_general": "The crystal is relaxed with density functional theory in a plane-wave PAW code, using revPBE+D3, with spin. That is revPBE, a GGA functional, with the D3(BJ) correction for dispersion forces. DFT starts from a learned potential's guess (PET-MAD or PET-OMat) where that lies near the starting structure, and from the starting structure too where the guess goes far. A few collinear magnetic orders are tried wherever a moment survives, and the relaxation keeps the starting symmetry unless such an order lowers it. All this is at 0 K, for perfectly ordered crystals, without zero-point energy, spin–orbit coupling or a Hubbard U.", "caveats": ["Spin–orbit coupling, which is left out, may narrow this gap. In our tests on 266 insulators with bismuth, pooled over methods from PBE and r²SCAN to hybrids and G₀W₀, it took 0.45 eV off the gap in the median, and up to 1.7."]}, "values": {"volume_Å3_per_atom": 13.25, "density_g_per_cm3": 7.03, "formation_energy_eV_per_atom": -1.62, "band_gap_eV": 2.95, "least_direct_gap_eV": 2.97, "magnetic_order": "none"}, "structure": {"cell": {"a": 7.957, "b": 8.38, "c": 5.959}, "sites": [["Bi", "4g", 0.1703, 0.33, 0], ["Ga", "4e", 0, 0, 0.2576], ["Ga", "4h", 0.1485, 0.6648, 0.5], ["O", "2d", 0, 0.5, 0.5], ["O", "4g", 0.1508, 0.0678, 0], ["O", "4h", 0.1309, 0.0948, 0.5], ["O", "8i", 0.1295, 0.7919, 0.2406]], "relaxed_in": "revPBE+D3", "starting_structure": "a measured one from the Crystallography Open Database", "before_relaxation": {"space_group": "Pbam", "cell": {"a": 7.93, "b": 8.305, "c": 5.898}, "sites": [["Bi", "4g", 0.1744, 0.3284, 0], ["Ga", "4e", 0, 0, 0.2588], ["Ga", "4h", 0.1482, 0.6622, 0.5], ["O", "2d", 0, 0.5, 0.5], ["O", "4g", 0.1471, 0.0722, 0], ["O", "4h", 0.1341, 0.0935, 0.5], ["O", "8i", 0.1305, 0.7922, 0.2432]]}}, "measured": ["Measured at 300 K: a = 7.930 Å, b = 8.305 Å and c = 5.898 Å (Liu et al., Inorganic Chemistry, 2015; COD 4342602). The relaxed volume is 2.3% larger. In the measured cell, the relaxed fractional coordinates put every atom within 0.05 Å of its measured place."], "notes_on_the_results": {"notes": ["Relaxed Bi₂Ga₄O₉: space group Pbam, 30 atoms in the primitive cell, 13.25 Å³ per atom, 7.03 g/cm³", "Neighbours: Bi has 6 O (4 at 2.17 to 2.45 and 2 at 2.97 Å). Ga1 has 6 O (2 at 1.95 and 4 at 2.03 Å) [GaO₆ octahedron, angles 82 to 97°]. Ga2 has 4 O (1 at 1.82, 1 at 1.85 and 2 at 1.88 Å) [GaO₄ tetrahedron, angles 105 to 112°]. O1 has 2 Ga at 1.82 Å (180° apart). O2 has 2 Ga at 2.03 Å and 2 Bi at 2.20 and 2.45 Å. O3 has 3 Ga (1 at 1.85 and 2 at 1.95 Å). O4 has 2 Ga at 1.88 and 2.03 Å and 2 Bi at 2.17 and 2.97 Å. The shortest Ga–Ga distance is 2.89 Å, Bi–Ga 3.36 Å and Bi–Bi 3.93 Å.", "Formation energy: −1.620 eV per atom, from rhombohedral Bi (space group R-3m), α-Ga (space group Cmce) and O₂ molecules.", "Magnetism: no moments survive from a start with parallel spins.", "Band gap (revPBE+D3): 2.95 eV, indirect, from a point near k = (0, 0.22, 0) to the zone-boundary point k = (0, 0, 0.5). The least direct gap is 2.97 eV, at the zone-boundary point k = (0, 0, 0.5). Spin–orbit coupling, which is left out, may narrow this gap. In our tests on 266 insulators with bismuth, pooled over methods from PBE and r²SCAN to hybrids and G₀W₀, it took 0.45 eV off the gap in the median, and up to 1.7. Here k is in the reciprocal axes of the conventional cell."]}, "run_times": {"this_calculation": ["revPBE+D3 single point, 2 runs (30 atoms): 13 s (24 k-points, spin-polarised) and 19 s (120 k-points) on 4 vCPUs (AMD EPYC).", "revPBE+D3 relaxation (30 atoms, 24 k-points, 6 steps): 15 s on 4 vCPUs (AMD EPYC).", "revPBE+D3 single point with band energies, 2 runs (30 atoms, 24 k-points): 10 s (bands at 33 k-points) and 18 s (bands at 56 k-points) on 16 vCPUs.", "s-dftd3, D3 dispersion energies at several volumes (30 atoms): 2 s on 4 vCPUs (AMD EPYC).", "Together these used 11 vCPU-minutes."]}}